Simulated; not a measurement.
{"property": "core-level binding energies and their shifts (XPS)", "surface": "fluorinated monoclinic HfO₂(-111), with 18.3 F per nm²", "species": "AsH3 (arsine), adsorbed whole. Its As is bonded to 1 Hf of the surface. Within the slab 1 Hf–F bond opened.", "structure_from": "r²SCAN+rVV10 in our DFT code relaxed it, after a search with a learned potential. It's the lowest structure found in which the adsorbate stays whole, and its reactions, which may lead lower, weren't searched for. In that functional it lies at -0.53 eV from the clean slab and the free adsorbate.", "series": ["Core levels after adsorption of the hydrides of Ge, As, Se and Br on fluorinated monoclinic HfO₂(-111), with 18.3 F per nm², changing the element", "Core levels after adsorption of the hydrides of group 15 on fluorinated monoclinic HfO₂(-111), with 18.3 F per nm², changing the element", "Core levels after adsorption of the compounds MH3 on fluorinated monoclinic HfO₂(-111), with 18.3 F per nm², changing the central atom M", "Core levels after adsorption of AsH3 on fluorinated crystalline oxides, changing the oxide", "Core levels after adsorption of AsH3 on monoclinic HfO₂(-111), changing how the surface is ended"], "slab": "The slab was cut from the bulk crystal, with 3 trilayers, of which the lowest is held. Some of the top layer's O were each exchanged for two F, at places that were sought with the learned potential PET-MAD and ranked in r²SCAN+rVV10. That layer is an oxyfluoride, with about a quarter of the F below the surface. Its back has the same ending, which is held too. Here its cell has 48 F, 36 Hf, 48 O, As and 3 H in all, on 1.31 nm², which makes 0.76 of the added species per nm². The clean face is metastable, as a rearranged form of a slab of 132 atoms lies about 2.0 eV lower in r²SCAN+rVV10.", "definition": "A binding energy is the energy that takes one electron out of that atom's core shell, with the other electrons relaxed and the nuclei held, as in the main line of an X-ray photoelectron spectrum (XPS). It counts from the clean face's vacuum level, with the substrate's own lines held where they are on the clean face, as spectra are aligned in practice. A measured spectrum counts from the sample's Fermi level, and so lies several eV lower, so it's the distances between the lines here, the substrate's included, that compare with one. A shift is this line less the other, so that a positive one is a higher binding energy. Its initial-state part is the change in the depth of the shell's Kohn–Sham level without a hole, and its final-state part is the rest, which is negative where the hole is better screened. Satellites, multiplets and vibrations are left out.", "method": "Plane-wave PAW DFT in VASP 6.6.1, in r²SCAN, HSE06 and PBEsol, all on that one structure, with a cutoff of 450 eV, real-space projectors, Gaussian smearing of 0.05 eV, the Γ point, and the Coulomb kernel cut off across the vacuum. The PAW files are F, Hf_sv_GW, O, As_GW and H. Each energy is the difference of two self-consistent total energies, with and without the hole (ΔSCF). The hole is spherical and has no spin, and the rest of the core is frozen. The runs have no spin. The electron leaves the slab. Our own classical correction turns the thin slab, with a hole in every cell, into a thick solid with one hole. It treats the hole as a charge in a layered dielectric (after Komsa and Pasquarello, Phys. Rev. Lett. 110, 095505, 2013), whose permittivity is the slab's own answer to a field in r²SCAN. With a hole the bands' fillings are held, with few or no empty bands, so VASP's warnings of too few bands and of their order are expected. The energy is minimised until a step gains under 3 meV, or for at most 16 steps (twice, if those still gain over 30), in PBEsol from the ground state's orbitals, and then in each other functional from the last one's. That aims at the state which grows out of the ground state, though where the hole pulls an empty level down, electrons can drift into it. Charges are Bader's, from critic2, and count the hole's own. They're only a rough guide to a shift, since a hole makes its atom's basin swell, and the border between two atoms of one element moves easily. So a species' gain of Bader electrons overstates what the hole draws from the slab, most of all where its atom is bonded to the surface. A bond here is a distance within about 0.4 Å of the sum of two covalent radii.", "scale": "The calculation gives only differences, so each functional is made to match one measured line of each element, which no shift depends on: As 3d5/2 at 41.7 eV from the Fermi level in arsenic (as given by the X-Ray Data Booklet), with HSE06 made to match r²SCAN on AsH3 gas instead; Hf 4f7/2 at 14.2 eV from the Fermi level in hafnium (as given by the X-Ray Data Booklet), with HSE06 made to match r²SCAN on HfCl4 gas instead; F 1s at 694.31 eV in HF gas (as given by Beach, 1985); O 1s at 539.9 eV in H2O gas (as given by Ozaki et al., 2016). ", "known_errors": "Our lab check was on OH, water and small molecules on oxides, half of them on TiO₂. r²SCAN missed 14 measured shifts between two lines of one element in one sample by 0.30 eV on average, or 11% of their mean size (HSE06 by 0.31 eV and PBEsol by 0.29 eV), and by 1.1 at most, and had the right sign in 14 of the 14 of 0.2 eV or more. It missed 4 distances between lines of unlike elements by 0.34 eV on average, or 0.16% (HSE06 by 0.26 eV and PBEsol by 0.53 eV), and by 0.5 at most. That met our own marks. It had no case like this one, with such a species on this sort of substrate, so these values' errors may be larger. A transition metal's own line in a compound is less sure: r²SCAN missed 6 measured shifts of Ti, Cr, Fe and Co between gases by 0.45 eV on average, or 18% (HSE06 by 0.30 eV). The scale of As and Hf is set in a metallic crystal, and carries over to other materials less well. On such scales r²SCAN's binding energies of gases were off from measurements by -0.1 to +0.1 eV for Sn, -1.2 to -0.3 eV for Ti, -1.1 to -0.3 eV for Cr, +0.3 to +0.4 eV for Fe and +0.2 to +0.9 eV for Co (at most 0.3%), and no other element was tested. A distance between such a line and another element's has that error too, and shifts between like compounds should be surer. On the molecules by which we chose the PAW files, r²SCAN's shifts differed on average from those of all-electron PySCF, whose whole core relaxes, by 0.07 eV for As (3%; 3 molecules; 0.03 eV in the final-state part alone), 0.04 eV for Hf (2%; 3 molecules; 0.25 eV in the final-state part alone), 0.03 eV for F (3%; 8 molecules; 0.01 eV in the final-state part alone) and 0.03 eV for O (2%; 8 molecules; 0.05 eV in the final-state part alone). In tests on a few insulators and semiconductors, a line moved by 0.03 eV on average and 0.16 at most with the holes twice as far apart, at the same coverage (21 holes, in PBEsol); by 0.03 eV on average and 0.10 at most with a thicker slab (9 holes, in PBEsol); by 0.01 eV on average and 0.08 at most with a finer k-mesh (15 holes, in PBEsol); by 0.03 eV on average and 0.13 at most with a cutoff of 600 eV and exact projectors (9 holes, in r²SCAN). Between our thin slabs of one compound, the distance of the substrate's own lines from each other varies by up to about 0.4 eV (0.7 in SrTiO₃). No shift of a surface species from a free molecule was checked against measurements, and such a one also has the error of the face's vacuum level. The lines are for this coverage, and include the field of the species in the other cells. In three PBEsol tests outside metals, a quarter of the coverage moved a line by 0.14 to 0.37 eV, or 14 to 27% of the species' change to the vacuum level. A line also depends on its structure: bonds 0.02 Å shorter moved one molecule's Hf 4f by 0.22 eV.", "substrate": {"about": "Its own lines are of a hole on one atom near the clean slab's middle, which is only 5 Å under its outermost atoms, moved by their initial-state shifts to the mean of that element's atoms there.", "binding_energy_eV": {"Hf 4f7/2": {"r²SCAN": 23.8, "HSE06": 23.9, "PBEsol": 23.3}, "O 1s": {"r²SCAN": 537.84, "HSE06": 537.95, "PBEsol": 537.83}}, "standard_deviation_of_those_atoms'_levels_in_r²SCAN_eV": {"Hf": 0.08, "O": 0.21}, "electronic_permittivity_in_the_slab's_middle_in_r²SCAN": 4.4, "change_of_the_vacuum_level_from_the_clean_face's_in_r²SCAN_eV": -0.43}, "lines": [{"line": "As 3d5/2", "atom": "As1", "which_is": "As in AsH3, bonded to 3 H, and to Hf of the surface", "atoms_like_it_with_itself": 1, "bond_lengths_ang": {"H": [1.5, 1.5, 1.5], "surface Hf": [3.07]}, "height_over_the_clean_face's_outermost_heavy_atom_ang": 0.8, "binding_energy_eV": {"r²SCAN": 49.18, "HSE06": 49.25, "PBEsol": 49.07}, "shifts": [{"from": "free AsH3's As bonded to 3 H", "eV": {"r²SCAN": 0.24, "HSE06": 0.31, "PBEsol": 0.17}, "initial-state_part_in_r²SCAN_eV": 1.72, "final-state_part_in_r²SCAN_eV": -1.48}], "in_r²SCAN": {"bader_charge_without_and_with_the_hole_e": [0.7, 0.53], "species'_gain_of_bader_electrons_with_the_hole": 0.17, "correction_for_the_hole's_images_already_included_eV": 2.73}}, {"line": "Hf 4f7/2", "atom": "Hf2", "which_is": "surface Hf bonded to 3 O and 4 F, and to As of the species", "atoms_like_it_with_itself": 1, "bond_lengths_ang": {"O": [1.96, 2.04, 2.27], "F": [2.04, 2.06, 2.13, 2.38], "species As": [3.07]}, "height_over_the_clean_face's_outermost_heavy_atom_ang": -2.1, "binding_energy_eV": {"r²SCAN": 24.69, "HSE06": 24.8, "PBEsol": 24.16}, "shifts": [{"from": "the substrate's own line", "eV": {"r²SCAN": 0.89, "HSE06": 0.9, "PBEsol": 0.86}, "initial-state_part_in_r²SCAN_eV": 0.77, "final-state_part_in_r²SCAN_eV": 0.12}], "in_r²SCAN": {"bader_charge_without_and_with_the_hole_e": [2.67, 2.79], "correction_for_the_hole's_images_already_included_eV": 2.34}}, {"line": "F 1s", "atom": "F3", "which_is": "surface F bonded to Hf", "atoms_like_it_with_itself": 1, "bond_lengths_ang": {"Hf": [1.91]}, "height_over_the_clean_face's_outermost_heavy_atom_ang": -0.5, "binding_energy_eV": {"r²SCAN": 691.17, "HSE06": 691.17, "PBEsol": 691.08}, "in_r²SCAN": {"bader_charge_without_and_with_the_hole_e": [-0.68, 0.04], "correction_for_the_hole's_images_already_included_eV": 2.4}}, {"line": "Hf 4f7/2", "atom": "Hf4", "which_is": "surface Hf bonded to 4 F and 4 O", "atoms_like_it_with_itself": 1, "bond_lengths_ang": {"F": [1.9, 2.07, 2.2, 2.22], "O": [2.1, 2.14, 2.26, 2.4]}, "height_over_the_clean_face's_outermost_heavy_atom_ang": -2.2, "binding_energy_eV": {"r²SCAN": 24.79, "HSE06": 24.92, "PBEsol": 24.23}, "shifts": [{"from": "the substrate's own line", "eV": {"r²SCAN": 0.99, "HSE06": 1.02, "PBEsol": 0.93}, "initial-state_part_in_r²SCAN_eV": 0.69, "final-state_part_in_r²SCAN_eV": 0.3}], "in_r²SCAN": {"bader_charge_without_and_with_the_hole_e": [2.73, 2.91], "correction_for_the_hole's_images_already_included_eV": 2.29}}], "agreement_of_the_functionals": {"shifts_whose_sign_they_agree_on": 3, "shifts_whose_sign_they_disagree_on": 0, "their_mean_span": "0.09 eV, or 13% of the shifts' mean size"}, "clean_face's_top_atoms'_binding_energies_in_r²SCAN_eV": ["F bonded to Hf, 0.0 Å deep: 690.96", "Hf bonded to 5 F and 3 O, 1.8 Å deep: 24.59", "F bonded to 2 Hf, 0.9 Å deep: 692.22", "F bonded to 3 Hf, 1.4 Å deep: 693.89", "Hf bonded to 5 F and 4 O, 2.1 Å deep: 25.17", "Hf bonded to 3 O and 4 F, 2.2 Å deep: 24.73", "Hf bonded to 3 F and 4 O, 2.7 Å deep: 24.60"], "structure": {"about": "In Å, with z along the outward normal. The atoms with lines are numbered, and the rest of the species and the slab's nearest atoms follow.", "cell_ang": [[11.87, 0.0, 0.0], [-4.945, 11.033, 0.0], [0.0, 0.0, 23.0]], "atoms": ["As1 0.00 0.00 0.00", "Hf2 0.79 -0.24 -2.96", "F3 -3.98 3.28 -1.32", "Hf4 -1.69 2.08 -3.04", "H -0.15 1.34 0.66", "H -1.25 -0.62 0.53", "H 0.97 -0.61 0.97", "F -2.08 1.17 -1.42", "Hf -4.93 3.47 -2.97", "O 0.36 1.66 -2.79", "O 0.72 -0.68 -4.95", "F 2.29 -0.72 -1.66", "F -0.41 -1.81 -2.38", "F -0.96 3.51 -1.74", "F 2.72 0.24 -3.72", "O -1.32 0.08 -3.73", "F -2.89 3.86 -3.50", "F -3.82 1.49 -3.21", "O -2.06 2.06 -5.27", "F 1.85 -2.34 -3.32", "O -0.44 3.87 -4.04", "F -6.13 1.96 -2.26", "O -5.34 5.37 -2.68", "F -2.69 6.04 -1.94", "F -4.78 0.30 -0.78", "Hf 1.16 3.50 -2.60", "F -4.18 7.68 -0.81", "F -3.33 -1.34 -1.94", "F 1.45 3.93 -0.78", "Hf 3.88 -1.61 -2.91", "F 2.88 2.27 -1.96"]}, "run_times": ["the ground state of a slab in VASP, in PBEsol and then r²SCAN and then HSE06, with its answer to a field (136 atoms): 3,239 s on 16 vCPUs (Intel Xeon).", "a core hole of a slab in VASP, in PBEsol and then r²SCAN and then HSE06, 4 runs (136 atoms): 2,008 to 3,016 s each on 16 vCPUs (AMD EPYC, Intel Xeon)."]}